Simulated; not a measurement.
{"formula": "NaLi2I2Br", "space_group": "Cmc2_1", "property": "Bader charges", "method": {"name": "r²SCAN+rVV10, with Bader's analysis of the density", "program": "our DFT code", "known_error": "In our tests on over 100 crystals, our DFT code's and VASP's mean charges of an element differed by 0.01 e in the median, and by about 0.3 e at most, in perchlorates, where our DFT code's match a calculation with all the electrons."}, "notes": ["A Bader charge is not an oxidation state: in a salt it's usually smaller, and in an alloy it also counts how the atoms share the space.", "Our own script averages the atoms' charges, and gives any maximum of the density on a bond between two like atoms of a non-metal or metalloid to those atoms.", "The values leave out spin–orbit coupling.", "The remaining notes are on the crystal's structure and ground state.", "The gap of a halide in r²SCAN+rVV10 is typically 25 to 35% too narrow, by our tests.", "With spin–orbit coupling a gap in r²SCAN+rVV10 is usually too narrow, so it needn't be nearer the real one than the gap without."], "values": {"mean_charges_e": {"Na": 0.87, "Li": 0.89, "I": -0.88, "Br": -0.9}, "mean_basin_volumes_Å3": {"Na": 10.9, "Li": 4.0, "I": 60.7, "Br": 50.1}}, "structure": {"cell": {"a": 13.274, "b": 7.938, "c": 7.418}, "sites": [["Na", "4a", 0, 0.1539, 0], ["Li", "8b", 0.1604, 0.3288, 0.4668], ["I", "8b", 0.1758, 0.3471, 0.8371], ["Br", "4a", 0, 0.1831, 0.3789]], "relaxed_in": "r²SCAN+rVV10", "starting_structure": "a calculated one from the Alexandria database"}, "ground_state": {"method": "r²SCAN+rVV10", "program": "our DFT code", "energy_above_hull_meV_per_atom": 50, "magnetic_order": "none"}, "notes_on_the_results": {"notes": ["The basins leave out 2% of the cell, where the density is under 0.001 electrons per bohr³."]}, "run_times": {"this_property": ["Our DFT code, r²SCAN+rVV10 single point with Bader charges (12 atoms, 5×5×5 k-mesh): 79 s on 4 vCPUs (Intel Xeon)."]}}